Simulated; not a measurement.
{"formula": "LaRu3Si2", "space_group": "P6/mmm", "property": "vacancy", "of": {"defect": "Si vacancy", "charge": 0}, "method": {"name": "r²SCAN supercell, relaxed in a fixed cell", "program": "dft", "known_error": "In 25 pure metals the vacancy's energy was 0.3 eV from the measured one on average and up to 1.1 eV off; no alloy or metallic compound was checked, and of magnetic compounds only two oxides, whose O vacancies were 0.3 and 0.9 eV too high."}, "notes": ["It is in a supercell of 54 atoms that repeats every 9.8 Å.", "In the compound the chemical potential of Si is at most its element's, and wherever it is lower, the vacancy costs less by as much."], "values": {"formation_energy_with_its_atom_put_in_its_element_eV": 3.6, "the_same_with_no_atom_moved_eV": 3.91, "element_as": "Si (space group Fd-3m)", "change_of_net_moment_muB": 0.0}, "structure": {"cell": {"a": 5.936, "c": 3.277}, "sites": [["La", "1a", 0, 0, 0], ["Ru", "3g", 0.5, 0, 0.5], ["Si", "2c", "1/3", "2/3", 0]], "relaxed_in": "r²SCAN", "starting_structure": "a calculated one from the Materials Project"}, "ground_state": {"method": "r²SCAN", "program": "dft", "energy_above_hull_meV_per_atom": 94, "magnetic_order": "none"}, "notes_on_the_results": {"notes": ["Relaxing moves the nearest atoms: 6 Ru by 0.01 Å inwards.", "A learned potential (PET-OMat) gave DFT its first guess. It also pushed the atoms around this vacancy to look for other minima, and the lowest that it reached in that way led DFT to a higher form. Also relaxed: the same site from a pushed guess, 0.27 eV higher (its largest move is Ru's 0.56 Å and its shortest new contact is Si–Si at 2.63 Å). That comparison is only on the relaxation's coarser k-points."]}, "run_times": {"this_property": ["The learned potential PET-OMat, relaxations of a supercell with a vacancy (53 atoms, 1 defect position): 23 s on 16 vCPUs (AMD EPYC).", "r²SCAN relaxation in a fixed cell, 3 runs (3×3×3 k-mesh): from 29 s (54 atoms, 5 steps) to 8.2 min (53 atoms, 15 steps) on 16 vCPUs, summing to 9.5 min.", "r²SCAN single point, 6 runs (53 atoms): from 13 s (3×3×3 k-mesh) to 3.5 min (3×3×3 k-mesh, spin-polarised) on 16 vCPUs, summing to 10 min.", "r²SCAN single point, 2 runs (6 atoms): 6 s (243 k-points) and 16 s (1,944 k-points) on 4 vCPUs (Intel Xeon).", "Together these used 5.5 vCPU-hours.", "Its runs, timed or not, include those on the perfect crystal, but not any shared ones behind its element's energy."]}}